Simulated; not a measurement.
{"formula": "Na2MnCl4", "space_group": "Cmmm", "property": "band gap", "method": {"name": "HSE06, without phonons or spin–orbit coupling", "program": "dft"}, "notes": ["Whether the gap is direct is judged in the zone of the magnetic cell, which is twice as large as the crystal's primitive cell and folds its bands.", "Excitations within a partly filled d shell can absorb light far below this gap.", "The remaining notes are on the crystal's structure and ground state.", "r²SCAN+U+rVV10 can choose the wrong magnetic order, or give one to a crystal that really has none."], "caution": "The crystal's structure or ground state is in some doubt; see the notes after the results.", "structure": {"cell": {"a": 7.898, "b": 11.019, "c": 3.798}, "sites": [["Na", "4e", 0.25, 0.25, 0], ["Mn", "2c", 0.5, 0, 0.5], ["Cl", "4g", 0.2795, 0, 0], ["Cl", "4j", 0, 0.2695, 0.5]], "relaxed_in": "r²SCAN+U+rVV10 (U = 1.7 eV on Mn)", "starting_structure": "a calculated one from the Alexandria database"}, "values": {"band_gap_eV": 5.17, "gap_type": "direct", "least_direct_gap_eV": 5.17, "sizes_of_the_largest_moments_within_atomic_spheres_μB": {"Mn": 4.51}}, "ground_state": {"method": "r²SCAN+U+rVV10", "program": "dft", "energy_above_hull_meV_per_atom": 2, "band_gap_eV": 4.37, "magnetic_order": "antiferromagnetic", "kind_of_order_is_decided_in_this_method": false}, "notes_on_the_results": {"notes": ["The remaining notes are on the crystal's structure and ground state.", "The magnetic order is undecided, since the lowest states are too close to rank with confidence."], "on_the_method": {"known_error": "We have no test on such salts of divalent manganese, and in our tests on ten ionic halides without moments, to which it gave 4 to 6 eV, HSE06 was 1.1 to 2.6 eV narrower than the measured band gap."}}, "run_times": {"this_property": ["HSE06 single point with band energies (14 atoms, 20 k-points, bands at 8 k-points, spin-polarised): 25 s on 16 vCPUs (Intel Xeon)."]}}